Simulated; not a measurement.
{"material": "amorphous SiO₂/largely crystalline HfO₂ with an oxide layer of 50% Be and 50% Sn", "family": "dipole layers between amorphous silica and largely crystalline hafnia", "design": {"dopant": "Sn", "codopant": "Be", "share": 50}, "added_cations_1e14_per_cm2": {"Be": 3.63, "Sn": 3.63}, "method": "Learned potentials made this structure. NEP89 quenched the two films, and PET-MAD relaxed them, and then, with every mass set to 25 u, melted the middle of the stack at 5000 K, held it at 3200 K for 4.5 ps, cooled it to 1400 K in 9 ps and then to 100 K, and relaxed it. r²SCAN at 500 eV (PAW, Γ point, dipole correction) then relaxed it for up to 12 steps, towards 0.12 eV/Å. Atoms tagged 0 stayed where the potentials put them, and those tagged 2 moved as one body. The undoped stacks' and crystalline oxides' values were calculated beforehand in the DFT code, with the same PAW files. A threshold shift is the vacuum step of a blank, which is the same stack with a layer of HfO₂, less this stack's.", "check_against_measurements": "This method missed its check: for six elements, differences between mean shifts were 0.32 V off, where 0.25 was allowed and predicting no change gives 0.44. That supports a large change's direction, and not its size. The other quantities are unchecked. No measured shift was compared for Be. No measured shift was compared for Sn.", "limits": "There is no silicon channel, gate metal or fixed charge, and the layer was put at the interface by hand. The potentials have no explicit long-range electrostatics. PET-MAD's energies favour large dipoles more than r²SCAN's do, so it probably exaggerates differences between layers. The slab's free faces can set its gap. The melt's height is fixed by an assumed volume for each oxide, which the added thickness mostly repeats.", "note": "This is one small glass. Its step scatters from glass to glass by 0.6 to 1.2 V, depending on the layer, so only the mean of many is a prediction. A state's shares are as the DFT code divides it among the atoms, and another division would give other shares.", "zero_of_the_shifts": "The blank only adds HfO₂ to HfO₂, which should shift nothing, yet its vacuum step lies 0.26 ± 0.05 V from that of the stack with no layer, for an unknown cause. So the zero of these shifts is unsure by about that much, and those from the blank were mostly more negative than the measured ones.", "threshold_shift_of_all_cells_V": {"mean": -0.002, "standard_error": 0.074, "cells": 120, "mean_from_the_stack_with_no_layer": 0.257}, "r2SCAN": {"vacuum_step_hafnia_less_silica_eV": -1.894, "slab_gap_eV": 2.793, "highest_filled_state_shares": {"O": 0.94, "Si": 0.04, "Hf": 0.0, "Be": 0.02, "Sn": 0.0}, "lowest_empty_state_shares": {"O": 0.52, "Si": 0.04, "Hf": 0.15, "Be": 0.01, "Sn": 0.28}, "threshold_shift_V": 0.276, "largest_force_left_eV_per_angstrom": 0.106, "dopants": {"Be": {"effective_coordination_number": 2.89, "oxygen_bond_angstrom": 1.546, "share_of_its_oxygens_on_Si": 0.4, "share_of_its_oxygens_on_Hf": 0.4}, "Sn": {"effective_coordination_number": 4.82, "oxygen_bond_angstrom": 2.036, "share_of_its_oxygens_on_Si": 0.39, "share_of_its_oxygens_on_Hf": 0.5}}, "Si_O_Si_bridges": 39, "oxygens_on_one_Si": 18, "O_O_bonds": 0}, "structure_from_the_learned_potentials": {"cell_angstrom": [10.5, 10.5, 29.0], "elements": "O O O O O O Si Si O Si Si O Si Si O O O Si O O O O O Si O Si O O O O O O Si O O Si Si Si O Si O O O O Si O O O Si O O Si Si Si O Si O O O Si O Si O O O Si O O O Si O O O Hf O Hf O O Hf O O O O O Hf Hf O O O O O O Hf O Hf O O O O Hf O O O O O O Hf Hf Hf Hf O O Hf O O O Hf Hf O O O Hf O O O Hf Hf Hf O Hf O O O Hf Hf O O Hf O O O O O Hf O O Be Sn Sn O O O Sn O O Be Be O O O Be O Sn O", "tags": "01001011010111000000111110000110010111011001010100001110001000111111111121122112221212221211211211112221111212112222212221212222212112111211211111111111111111111111", "positions_angstrom": [[6.141, 8.973, 7.692], [8.131, 7.133, 12.762], [9.391, 1.949, 9.452], [10.166, 5.298, 6.646], [1.194, 7.725, 10.207], [6.963, 2.756, 8.805], [8.327, 3.204, 9.605], [0.412, 7.988, 14.996], [1.742, 6.793, 5.874], [4.324, 8.762, 10.877], [8.683, 5.002, 7.252], [9.698, 0.91, 11.746], [5.118, 8.403, 14.865], [2.704, 9.655, 13.388], [5.403, 3.307, 6.847], [3.148, 7.397, 8.051], [1.824, 9.548, 8.376], [3.17, 6.574, 6.646], [3.683, 3.306, 8.825], [4.172, 9.455, 9.442], [4.082, 1.247, 11.425], [6.031, 3.99, 12.98], [8.222, 9.423, 11.456], [2.971, 3.932, 10.19], [6.91, 7.684, 9.688], [0.199, 6.823, 6.397], [8.494, 9.266, 6.968], [4.538, 7.1, 5.918], [6.724, 8.22, 5.397], [2.131, 2.971, 11.204], [2.167, 0.645, 12.999], [7.877, 6.436, 7.031], [0.592, 8.653, 8.962], [1.957, 5.186, 9.927], [10.077, 9.801, 9.446], [10.263, 0.765, 10.219], [9.439, 6.24, 12.829], [6.546, 3.873, 18.854], [7.638, 0.006, 9.207], [7.121, 9.224, 10.308], [3.169, 8.968, 11.986], [3.407, 5.007, 6.898], [8.854, 4.558, 8.826], [1.44, 8.99, 14.211], [5.357, 8.448, 6.336], [5.782, 9.327, 11.289], [4.016, 9.436, 6.678], [1.155, 7.223, 16.194], [8.147, 7.855, 6.186], [7.968, 3.675, 6.567], [6.979, 1.038, 6.859], [7.304, 10.127, 7.68], [2.451, 1.403, 11.537], [5.789, 6.444, 9.944], [7.928, 3.624, 11.068], [4.506, 4.257, 7.814], [0.11, 7.644, 7.799], [5.345, 5.358, 8.727], [8.275, 0.68, 17.213], [3.329, 9.028, 8.126], [9.567, 7.525, 5.418], [6.842, 2.643, 7.195], [6.398, 5.882, 11.376], [8.469, 10.463, 13.864], [1.394, 0.773, 10.453], [8.292, 0.319, 12.3], [4.28, 4.373, 11.039], [9.819, 4.556, 16.353], [4.441, 7.175, 10.518], [1.42, 6.303, 11.014], [10.408, 6.014, 11.564], [6.991, 1.22, 12.061], [10.385, 3.473, 23.601], [9.832, 2.7, 17.324], [0.972, 7.553, 18.734], [10.383, 10.164, 22.076], [5.134, 9.045, 21.788], [6.807, 5.07, 19.909], [5.03, 6.325, 19.487], [5.133, 6.323, 21.589], [5.134, 3.794, 21.779], [6.881, 3.474, 23.598], [3.388, 10.295, 20.022], [8.633, 9.049, 21.783], [5.028, 0.843, 19.487], [6.883, 4.912, 22.069], [10.386, 6.28, 23.541], [10.381, 1.03, 23.552], [5.131, 0.958, 17.404], [1.632, 9.044, 21.784], [5.761, 1.369, 14.606], [3.584, 4.933, 19.93], [1.632, 7.571, 23.173], [4.263, 7.587, 16.04], [3.015, 3.946, 18.267], [8.634, 3.799, 21.787], [9.666, 8.848, 15.752], [2.05, 9.876, 17.688], [3.656, 3.075, 13.585], [9.71, 7.446, 19.624], [5.141, 1.073, 21.592], [8.633, 6.326, 21.586], [3.38, 8.72, 23.603], [6.78, 10.47, 19.899], [10.278, 5.502, 19.668], [0.358, 1.441, 16.176], [6.585, 1.89, 16.204], [1.633, 2.325, 23.177], [0.476, 5.708, 17.697], [5.133, 7.573, 23.176], [5.728, 2.662, 19.478], [8.394, 8.819, 18.599], [10.386, 4.91, 22.07], [3.384, 6.277, 23.545], [1.638, 6.321, 21.587], [10.382, 8.721, 23.6], [3.383, 10.158, 22.075], [2.646, 7.965, 17.536], [6.883, 6.28, 23.544], [6.884, 8.722, 23.601], [8.634, 1.078, 21.592], [1.596, 0.423, 19.262], [1.635, 3.792, 21.783], [7.337, 6.214, 15.62], [3.385, 3.471, 23.6], [3.384, 4.91, 22.07], [8.632, 7.576, 23.171], [5.135, 2.326, 23.174], [3.386, 1.029, 23.544], [8.677, 0.202, 19.221], [1.629, 1.072, 21.594], [1.026, 3.718, 18.026], [3.989, 5.114, 14.923], [6.884, 10.164, 22.076], [8.249, 4.436, 15.113], [3.54, 2.948, 16.441], [8.498, 2.409, 15.462], [8.634, 2.326, 23.178], [6.326, 3.856, 15.783], [3.043, 1.858, 18.634], [6.888, 1.031, 23.552], [10.271, 1.532, 18.945], [10.374, 9.746, 19.957], [5.447, 5.737, 16.224], [5.488, 7.292, 13.677], [6.19, 6.934, 17.843], [3.698, 3.551, 15.038], [7.752, 7.871, 16.86], [5.342, 2.057, 12.772], [4.052, 9.545, 14.336], [5.234, 4.628, 17.989], [2.432, 6.183, 12.33], [4.022, 5.03, 12.877], [10.332, 6.873, 14.039], [2.625, 5.743, 17.528], [6.672, 6.95, 12.635], [3.749, 1.64, 17.195], [3.892, 7.809, 19.043], [8.962, 4.768, 13.375], [9.138, 6.696, 17.776], [6.919, 4.437, 11.771], [6.489, 8.936, 15.636], [9.435, 0.349, 15.448], [7.781, 3.276, 18.006]]}, "structure_after_r2SCAN": {"cell_angstrom": [10.5, 10.5, 29.0], "elements": "O O O O O O Si Si O Si Si O Si Si O O O Si O O O O O Si O Si O O O O O O Si O O Si Si Si O Si O O O O Si O O O Si O O Si Si Si O Si O O O Si O Si O O O Si O O O Si O O O Hf O Hf O O Hf O O O O O Hf Hf O O O O O O Hf O Hf O O O O Hf O O O O O O Hf Hf Hf Hf O O Hf O O O Hf Hf O O O Hf O O O Hf Hf Hf O Hf O O O Hf Hf O O Hf O O O O O Hf O O Be Sn Sn O O O Sn O O Be Be O O O Be O Sn O", "tags": "01001011010111000000111110000110010111011001010100001110001000111111111121122112221212221211211211112221111212112222212221212222212112111211211111111111111111111111", "positions_angstrom": [[6.141, 8.973, 7.692], [8.153, 6.989, 12.741], [9.391, 1.949, 9.452], [10.166, 5.298, 6.646], [1.208, 7.728, 10.2], [6.963, 2.756, 8.805], [8.333, 3.2, 9.597], [0.484, 7.884, 14.919], [1.742, 6.793, 5.874], [4.339, 8.746, 10.863], [8.683, 5.002, 7.252], [9.709, 0.86, 11.745], [5.158, 8.284, 14.82], [2.75, 9.616, 13.378], [5.403, 3.307, 6.847], [3.148, 7.397, 8.051], [1.824, 9.548, 8.376], [3.17, 6.574, 6.646], [3.683, 3.306, 8.825], [4.172, 9.455, 9.442], [4.096, 1.216, 11.361], [6.053, 3.942, 12.931], [8.24, 9.348, 11.428], [2.971, 3.922, 10.175], [6.915, 7.67, 9.662], [0.199, 6.823, 6.397], [8.494, 9.266, 6.968], [4.538, 7.1, 5.918], [6.724, 8.22, 5.397], [2.14, 2.957, 11.191], [2.222, 0.61, 12.986], [7.877, 6.436, 7.031], [0.592, 8.653, 8.962], [1.979, 5.18, 9.877], [10.077, 9.801, 9.446], [10.27, 0.762, 10.212], [9.491, 6.143, 12.754], [6.624, 3.683, 18.724], [7.638, 0.006, 9.207], [7.126, 9.205, 10.287], [3.191, 8.927, 11.977], [3.407, 5.007, 6.898], [8.854, 4.558, 8.826], [1.483, 8.961, 14.202], [5.357, 8.448, 6.336], [5.797, 9.309, 11.278], [4.016, 9.436, 6.678], [1.221, 7.059, 16.08], [8.147, 7.855, 6.186], [7.968, 3.675, 6.567], [6.979, 1.038, 6.859], [7.304, 10.127, 7.68], [2.473, 1.386, 11.523], [5.792, 6.441, 9.919], [7.946, 3.606, 11.064], [4.506, 4.257, 7.814], [0.11, 7.644, 7.799], [5.345, 5.358, 8.727], [8.336, 0.496, 17.117], [3.329, 9.028, 8.126], [9.567, 7.525, 5.418], [6.842, 2.643, 7.195], [6.4, 5.844, 11.328], [8.449, 10.341, 13.822], [1.398, 0.767, 10.454], [8.303, 0.247, 12.265], [4.283, 4.359, 11.022], [9.895, 4.376, 16.235], [4.451, 7.165, 10.504], [1.431, 6.282, 10.964], [10.411, 5.947, 11.45], [7.027, 1.175, 12.007], [10.472, 3.248, 23.473], [9.913, 2.529, 17.231], [1.033, 7.36, 18.623], [10.47, 9.938, 21.947], [5.22, 8.82, 21.66], [6.892, 4.856, 19.797], [5.102, 6.122, 19.379], [5.219, 6.098, 21.461], [5.221, 3.568, 21.651], [6.968, 3.249, 23.47], [3.475, 10.091, 19.896], [8.72, 8.823, 21.654], [5.117, 0.63, 19.353], [6.97, 4.687, 21.941], [10.472, 6.054, 23.412], [10.468, 0.805, 23.424], [5.197, 0.754, 17.278], [1.719, 8.818, 21.656], [5.764, 1.247, 14.492], [3.675, 4.712, 19.812], [1.719, 7.346, 23.044], [4.326, 7.438, 15.982], [3.088, 3.75, 18.134], [8.721, 3.573, 21.658], [9.721, 8.706, 15.679], [2.121, 9.68, 17.583], [3.676, 2.999, 13.499], [9.788, 7.236, 19.505], [5.228, 0.847, 21.463], [8.72, 6.101, 21.458], [3.467, 8.494, 23.475], [6.86, 10.254, 19.778], [10.344, 5.294, 19.526], [0.426, 1.263, 16.081], [6.627, 1.718, 16.08], [1.72, 2.099, 23.049], [0.548, 5.514, 17.567], [5.219, 7.347, 23.047], [5.838, 2.447, 19.34], [8.482, 8.628, 18.488], [10.472, 4.685, 21.941], [3.47, 6.052, 23.416], [1.724, 6.096, 21.458], [10.468, 8.496, 23.471], [3.47, 9.932, 21.946], [2.717, 7.772, 17.434], [6.969, 6.055, 23.415], [6.97, 8.496, 23.473], [8.721, 0.853, 21.463], [1.679, 0.235, 19.148], [1.722, 3.566, 21.654], [7.438, 6.043, 15.512], [3.471, 3.246, 23.472], [3.471, 4.684, 21.942], [8.719, 7.351, 23.043], [5.222, 2.101, 23.045], [3.472, 0.804, 23.416], [8.759, 0.012, 19.11], [1.716, 0.846, 21.466], [1.104, 3.526, 17.909], [4.021, 4.988, 14.888], [6.97, 9.939, 21.948], [8.332, 4.254, 15.002], [3.632, 2.758, 16.334], [8.552, 2.227, 15.35], [8.72, 2.1, 23.05], [6.392, 3.692, 15.684], [3.117, 1.668, 18.524], [6.974, 0.806, 23.424], [10.343, 1.354, 18.843], [10.462, 9.559, 19.836], [5.55, 5.564, 16.116], [5.504, 7.17, 13.628], [6.282, 6.745, 17.746], [3.736, 3.422, 14.961], [7.826, 7.692, 16.761], [5.368, 2.012, 12.689], [4.095, 9.443, 14.325], [5.316, 4.445, 17.875], [2.422, 6.133, 12.296], [4.011, 4.988, 12.852], [10.428, 6.832, 13.891], [2.683, 5.557, 17.438], [6.692, 6.862, 12.592], [3.812, 1.438, 17.084], [3.952, 7.589, 18.944], [9.112, 4.656, 13.321], [9.21, 6.509, 17.656], [6.898, 4.402, 11.713], [6.545, 8.777, 15.582], [9.483, 0.199, 15.362], [7.865, 3.103, 17.872]]}, "run_times": ["melt and quench of 2 cells with the learned potential PET-MAD, 64 runs (164 atoms): 2,167 to 7,486 s each on 4 vCPUs (AMD EPYC, Intel Xeon).", "r²SCAN relaxation, 128 runs (164 atoms): 135 to 988 s each on 16 vCPUs (AMD EPYC, Intel Xeon).", "HSE06 single point, 4 runs (164 atoms): 730 to 1,393 s each on 16 vCPUs (AMD EPYC, Intel Xeon)."]}